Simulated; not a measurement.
{"molecule": "Hf(NMe2)3(O2CH)", "what": "The cross section and rate for the ionisation of tris(dimethylamido)(formato)hafnium by electrons, with its polarisability, in the gas", "formula": "C7H19HfN3O2", "ligands": {"NMe2": "dimethylamido", "O2CH": "formato"}, "about": "Each species is calculated as one molecule in vacuum, in its lowest form found. Molecules are chosen to fill series, and some have never been made.", "series": ["The ions of M(NMe2)3(O2CH), in the gas", "The ions of Hf(NMe2)3X, in the gas"], "method": {"structure": "The lowest form found of the neutral, a singlet, from starts that the learned potential OrbMol-v2 proposed. It was relaxed in ωB97X-D3(BJ), in PySCF.", "cross_section": "The binary-encounter-Bethe (BEB) model of Kim and Rudd (Phys. Rev. A 50, 3954), a formula with no fitted constant, on the binding and kinetic energies of Hartree–Fock orbitals from PySCF 2.15.1. Those are in def2-TZVP. The level with the largest share (94%) of the orbital that ωB97X-D3(BJ)'s ion lacks is moved to ωB97M-V's vertical ionisation energy, as is any that lies above that, and the others keep Hartree–Fock's energies, which are often too deep. The rates depend strongly on those levels, so they're rougher than the peak. It's the total over all the ions that a collision gives, but leaves out excitation followed by autoionisation. Orbitals of like energies are listed together. Atoms beyond Ne have that basis uncontracted, and SBKJC core potentials, after Huo and Kim (Chem. Phys. Lett. 319, 576). Ionisation from those cores is left out.", "on_G₀W₀'s_levels": "The same sum, on ωB97X-D3(BJ)'s orbitals in that basis, with their binding energies from PySCF's G₀W₀ (density-fitted, by analytic continuation), and with no level moved. Each estimates a band of the photoelectron spectrum, without spin–orbit coupling, though beyond about 20 eV a real band often breaks up into satellites. Levels that DFT puts deeper than 40 eV only keep DFT's energies, and are marked so. A level's make-up is Löwdin's, in the free atoms' orbitals.", "dipole_and_polarisability": "ωB97M-V without its VV10 term, in PySCF, with all electrons in x2c-TZVPPall and diffuse functions. The polarisability is the electronic part alone, from the dipole in small static fields."}, "checks_against_measurements": ["On 1 measured peak cross section of a transition metal's compound, BEB on Hartree–Fock's levels is off by 0.30 Å² (2.0%), but that is too few to judge. BEB on G₀W₀'s levels is off by 9.7%.", "The rates, and the cross sections away from the peak, aren't checked.", "On 23 measured first photoelectron bands of transition metals' compounds (mostly closed shells), G₀W₀ is off by a mean of 0.25 eV (2.6%) and at most 0.7 eV, which passes the limit of 5% that was set beforehand. Their deeper levels aren't checked.", "On 16 measured polarisabilities (of hydrides, halides, three metallocenes and OsO4), ωB97M-V is off by a mean of 0.31 Å³ (3.6%), which passes the limit of 6% that was set beforehand, as do its trends. It had no case like this one, so this counts as unchecked."], "vertical_ionisation_energy_eV": {"ωB97M-V": 7.74, "PBE0-D3(BJ)": 7.47, "r²SCAN-D4": 7.2, "B2GP-PLYP-D3(BJ)": 7.73}, "Hartree–Fock_orbitals_[binding_eV,kinetic_eV,electrons]": [[9.0, 40.0, 2, "moved to the ionisation energy"], [9.3, 39.5, 4], [12.0, 44.2, 2], [12.3, 43.4, 4], [12.9, 57.6, 2], [13.5, 36.5, 2], [13.6, 43.7, 2], [13.7, 51.4, 4], [14.0, 35.2, 2], [14.4, 27.6, 4], [14.7, 27.4, 2], [15.9, 33.8, 4], [16.2, 33.1, 2], [16.5, 28.2, 6], [16.8, 29.6, 4], [17.2, 41.4, 2], [17.3, 28.5, 2], [18.5, 60.0, 2], [19.5, 54.7, 2], [22.2, 40.0, 6], [22.9, 49.0, 2], [25.6, 36.7, 6], [31.7, 47.1, 6], [36.4, 77.3, 2], [39.5, 68.0, 2], [44.6, 42.9, 6], [81.1, 33.1, 2], [306.5, 436.0, 14], [422.2, 601.9, 6], [559.7, 794.4, 4]], "BEB_cross_section_Å²": {"8 eV": 0.0522, "10 eV": 0.66, "12 eV": 1.62, "15 eV": 3.95, "20 eV": 10.1, "30 eV": 20.0, "50 eV": 28.7, "70 eV": 31.1, "100 eV": 30.8, "200 eV": 25.0, "500 eV": 14.9, "1000 eV": 9.12}, "its_peak": {"eV": 80, "Å²": 31.3}, "BEB_rate_coefficient_for_Maxwellian_electrons_m³_per_s": {"kT = 2 eV": {"value": 9.4e-16, "with_the_methods'_highest_and_lowest_ionisation_energies": [9.4e-16, 1.2e-15]}, "kT = 3 eV": {"value": 6.4e-15, "with_the_methods'_highest_and_lowest_ionisation_energies": [6.4e-15, 7.1e-15]}, "kT = 5 eV": {"value": 3.9e-14, "with_the_methods'_highest_and_lowest_ionisation_energies": [3.9e-14, 4.1e-14]}, "kT = 10 eV": {"value": 2e-13, "with_the_methods'_highest_and_lowest_ionisation_energies": [2e-13, 2.1e-13]}}, "on_G₀W₀'s_levels": {"G₀W₀_levels_[binding_eV,kinetic_eV,electrons,make-up]": [[8.1, 41.3, 2, "66% N 2p"], [8.4, 40.5, 4, "65% N 2p"], [10.7, 51.2, 2, "35% N 2p, 27% O 2p"], [11.1, 48.7, 4, "35% N 2p, 22% O 2p"], [11.6, 57.2, 4, "66% O 2p"], [12.2, 52.0, 2, "56% O 2p"], [12.8, 34.6, 4, "52% C 2p, 33% H 1s"], [13.1, 33.9, 2, "52% C 2p, 33% H 1s"], [13.6, 28.2, 4, "59% C 2p, 38% H 1s"], [13.8, 28.0, 2, "59% C 2p, 38% H 1s"], [14.7, 34.6, 4, "48% C 2p, 26% N 2p"], [15.1, 30.7, 8, "49% C 2p, 22% H 1s"], [15.4, 32.1, 4, "47% C 2p"], [15.6, 37.4, 2, "41% C 2p, 36% O 2p"], [15.9, 29.0, 2, "46% C 2p, 22% H 1s"], [16.2, 58.3, 2, "64% O 2p"], [17.0, 56.9, 2, "55% O 2p"], [19.7, 41.3, 6, "32% H 1s, 23% C 2p"], [20.2, 46.5, 2, "23% C 2p, 20% C 2s"], [22.7, 37.9, 6, "47% C 2s, 31% H 1s"], [26.9, 47.7, 6, "41% N 2s, 27% C 2s"], [30.4, 78.7, 2, "67% O 2s, 27% C 2p"], [33.4, 68.6, 2, "53% O 2s, 24% C 2s"], [40.4, 42.8, 6, "95% Hf 5p", "DFT's"], [72.5, 33.5, 2, "96% Hf 5s", "DFT's"], [280.5, 435.5, 14, "99% C 1s", "DFT's"], [391.3, 601.4, 6, "100% N 1s", "DFT's"], [523.1, 793.8, 4, "100% O 1s", "DFT's"]], "BEB_cross_section_Å²": {"10 eV": 0.951, "12 eV": 2.31, "15 eV": 5.66, "20 eV": 13.4, "30 eV": 24.6, "50 eV": 34.0, "70 eV": 36.2, "100 eV": 35.4, "200 eV": 28.4, "500 eV": 16.8, "1000 eV": 10.2}, "its_peak": {"eV": 76, "Å²": 36.2}, "BEB_rate_coefficient_for_Maxwellian_electrons_m³_per_s": {"kT = 2 eV": 1.3e-15, "kT = 3 eV": 8.8e-15, "kT = 5 eV": 5.1e-14, "kT = 10 eV": 2.5e-13}, "agreement": "Its first level, at 8.05 eV, is 4% above ωB97M-V's vertical ionisation energy. Its peak is 16% above that on Hartree–Fock's levels, and its rate at kT = 3 eV is 38% above theirs."}, "in_ωB97M-V": {"dipole_moment_D": 0.5, "mean_polarisability_Å³": 24.2}, "atoms_in_ωB97X-D3(BJ)_Å": "Hf 0.000 0.000 0.000; C -0.542 -3.014 -0.784; N -0.663 -1.921 0.156; C -1.422 -2.288 1.337; H -1.533 -3.370 -1.133; H 0.038 -2.699 -1.665; H -0.024 -3.885 -0.334; H -1.497 -1.438 2.037; H -0.948 -3.127 1.884; H -2.458 -2.593 1.089; C 2.050 0.065 -2.487; N 0.743 0.038 -1.877; C -0.355 0.129 -2.819; H 2.200 -0.791 -3.175; H 2.830 0.012 -1.712; H 2.214 0.991 -3.073; H -1.330 0.113 -2.285; H -0.380 -0.723 -3.526; H -0.332 1.067 -3.408; C 2.334 1.283 1.344; N 1.513 0.083 1.346; C 1.966 -0.906 2.301; H 1.972 2.004 0.592; H 3.390 1.052 1.105; H 2.317 1.797 2.324; H 3.007 -1.223 2.095; H 1.327 -1.801 2.257; H 1.941 -0.515 3.338; O -2.013 0.770 0.693; C -1.683 1.978 0.494; O -0.549 2.264 0.033; H -2.408 2.783 0.729", "run_times": ["ωB97X-D3(BJ) relaxations of a neutral species, with its vibrations, and its single points in four functionals and with spin–orbit coupling, and its ions at that structure, its Hartree–Fock orbitals and its dipole in small fields, in PySCF (32 atoms): 3,218 s on 16 vCPUs (Intel Xeon).", "ωB97X-D3(BJ) single points of a neutral and its cation, with the neutral's Hartree–Fock orbitals and G0W0 levels, in PySCF (32 atoms): 987 s on 32 vCPUs (AMD EPYC)."]}